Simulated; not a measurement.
{"material": "monolayer InSe on Au(100)", "family": "contacts to monolayer semiconductors", "design": {"channel": "InSe", "contact": "Au", "face": "(100)"}, "system": "monolayer InSe on Au(100)", "channel": "InSe", "contact": "Au", "contact_structure": "fcc", "contact_face": "(100)", "method": "One unstrained sheet on a slab of the contact, relaxed in r²SCAN+rVV10 by our DFT code, with 0.1 eV of Gaussian smearing, from a structure that the learned potential PET-MAD had chosen and relaxed. The free sheet's HSE06 band edges, with spin–orbit shifts from r²SCAN in VASP, are placed by the electrostatic potential at the sheet's innermost atoms. The values are the cells' weighted mean.", "check_against_measurements": {"summary": "Against published spectra of 18 monolayers on clean conductors (such as those of Bruix et al.), hole barriers were 0.20 eV off (root mean square, and 0.64 at worst), and the change from one channel to another 0.13 eV off, while three monolayer transistors' electron barriers (Xing et al. and Liu et al.) were 0.16 to 0.63 eV under the calculated ones. The change from one contact to another is much less sure: in those spectra it was 0.23 eV off, no better than predicting no change (0.20), and in devices, mostly of thicker flakes that were calculated as one sheet, it was 0.34 eV off against 0.42, a gain that rests on one laboratory's series, with only 5 of 14 large calculated changes measured at half their size or more. One more measured contact gave no result, as its relaxation didn't settle. A later comparison, with one spectrum each of MoSSe, WSSe, PtTe₂, phosphorene, arsenene and PbI₂ (such as that of Sakano et al.), was worse: their hole barriers were 0.38 eV off (0.73 for phosphorene), and a change of channel 0.41 eV, against 0.73 for predicting none. Beyond those, only the dichalcogenides of Mo and W, PtSe₂, InSe and GaSe were compared. The other properties, the metallic compounds and most of the other contacts weren't.", "properties": {"electron barrier": {"bar": "missed, with an error of 0.23 eV in a change of contact in spectra, against 0.20 for predicting no change, though it met the bar in devices and, over all the spectra, for a change of channel", "least_change_taken_as_resolved": "0.45 eV"}, "hole barrier": {"bar": "missed, with an error of 0.23 eV in a change of contact in spectra, against 0.20 for predicting no change, though it met the bar in devices and, over all the spectra, for a change of channel", "least_change_taken_as_resolved": "0.45 eV"}}, "failed": {"a barrier's change between two contacts, against spectra": "an error in a change of 0.23 eV, against a bar of 0.40 and 0.20 for predicting no change, though it beat that against devices"}}, "limits": "This is an ideal, clean and static contact to an undoped sheet, unlike a metal that is evaporated straight onto one. The free sheet's edges are moved rigidly, which leaves out the contact's screening of the gap and the mixing of their states. Barriers read from transistors can be far lower. Only pure Fe, Co and Ni have spin, and no charge density wave is looked for, though a contact's free top layer can relax into one. The sheet can shift one thin slab's work function by up to about 0.3 eV.", "definitions": "The electron barrier is the sheet's conduction edge less the Fermi level, and the hole barrier the Fermi level less its valence edge. The spacing is between the two facing planes of atoms. The work of separation parts the two without letting either relax.", "free_sheet": {"structure": "GaSe type", "lattice_A": [4.007, 4.007], "ionisation_energy_eV": 6.473, "electron_affinity_eV": 4.061}, "values": {"electron_barrier_eV": 0.398, "hole_barrier_eV": 2.014, "work_function_of_slab_underside_eV": 5.149, "vacuum_level_change_on_adding_sheet_eV": -0.665, "rigid_work_of_separation_J_per_m2": 0.58, "spacing_between_outer_planes_A": 2.698}, "cells": [{"contact_thickness": "5 planes", "contact_strains": [0.0157, -0.0226], "area_A2": 41.72, "weight": 0.5, "values": {"electron_barrier_eV": 0.395, "hole_barrier_eV": 2.017, "work_function_of_slab_underside_eV": 5.137, "vacuum_level_change_on_adding_sheet_eV": -0.66, "rigid_work_of_separation_J_per_m2": 0.574, "spacing_between_outer_planes_A": 2.721}, "largest_force_eV_per_A": 0.01, "structure_from_learned_potential": {"cell_A": [[4.007, 0.0, 0.0], [-2.004, 10.411, 0.0], [0.0, 0.0, 30.432]], "symbols": ["In", "In", "Se", "Se", "In", "In", "Se", "Se", "In", "In", "Se", "Se", "Au", "Au", "Au", "Au", "Au", "Au", "Au", "Au", "Au", "Au", "Au", "Au", "Au", "Au", "Au", "Au", "Au", "Au", "Au", "Au", "Au", "Au", "Au", "Au", "Au"], "positions_A": [[0.631, 9.601, 22.12], [0.689, 9.561, 19.309], [0.601, 11.898, 23.432], [0.585, 11.898, 18.012], [2.603, 13.06, 22.153], [2.593, 13.032, 19.349], [2.609, 15.389, 23.401], [2.608, 15.313, 17.982], [0.604, 16.528, 22.098], [0.627, 16.51, 19.28], [0.63, 18.839, 23.387], [0.714, 18.831, 17.973], [1.99, 2.087, 15.408], [0.008, -0.01, 15.351], [2.008, 6.268, 15.341], [-0.018, 4.162, 15.404], [0.02, 8.326, 15.407], [0.0, 2.082, 13.314], [2.004, 0.0, 13.314], [0.0, 6.246, 13.314], [2.004, 4.164, 13.314], [2.004, 8.329, 13.314], [2.004, 2.082, 11.205], [0.0, 0.0, 11.205], [2.004, 6.246, 11.205], [0.0, 4.164, 11.205], [0.0, 8.329, 11.205], [0.0, 2.082, 9.085], [2.004, 0.0, 9.085], [0.0, 6.246, 9.085], [2.004, 4.164, 9.085], [2.004, 8.329, 9.085], [2.004, 2.082, 7.0], [0.0, 0.0, 7.0], [2.004, 6.246, 7.0], [0.0, 4.164, 7.0], [0.0, 8.329, 7.0]]}, "structure_after_dft": {"cell_A": [[4.007, 0.0, 0.0], [-2.004, 10.411, 0.0], [0.0, 0.0, 30.432]], "symbols": ["In", "In", "Se", "Se", "In", "In", "Se", "Se", "In", "In", "Se", "Se", "Au", "Au", "Au", "Au", "Au", "Au", "Au", "Au", "Au", "Au", "Au", "Au", "Au", "Au", "Au", "Au", "Au", "Au", "Au", "Au", "Au", "Au", "Au", "Au", "Au"], "positions_A": [[0.619, 9.575, 22.11], [0.63, 9.57, 19.32], [0.6, 11.878, 23.404], [0.58, 11.901, 18.033], [2.602, 13.039, 22.138], [2.587, 13.038, 19.353], [2.606, 15.363, 23.388], [2.591, 15.329, 18.018], [0.601, 16.509, 22.103], [0.599, 16.508, 19.309], [0.618, 18.823, 23.378], [0.642, 18.827, 18.013], [1.985, 2.079, 15.319], [0.008, -0.007, 15.28], [2.011, 6.258, 15.276], [-0.021, 4.169, 15.314], [0.022, 8.327, 15.31], [0.0, 2.082, 13.256], [2.004, 0.0, 13.256], [0.0, 6.246, 13.256], [2.004, 4.164, 13.256], [2.004, 8.329, 13.256], [2.004, 2.082, 11.191], [0.0, 0.0, 11.191], [2.004, 6.246, 11.191], [0.0, 4.164, 11.191], [0.0, 8.329, 11.191], [0.0, 2.082, 9.127], [2.004, 0.0, 9.127], [0.0, 6.246, 9.127], [2.004, 4.164, 9.127], [2.004, 8.329, 9.127], [2.004, 2.082, 7.089], [0.0, 0.0, 7.089], [2.004, 6.246, 7.089], [0.0, 4.164, 7.089], [0.0, 8.329, 7.089]]}}, {"contact_thickness": "6 planes", "contact_strains": [0.0157, -0.0226], "area_A2": 41.72, "weight": 0.5, "values": {"electron_barrier_eV": 0.401, "hole_barrier_eV": 2.011, "work_function_of_slab_underside_eV": 5.16, "vacuum_level_change_on_adding_sheet_eV": -0.67, "rigid_work_of_separation_J_per_m2": 0.586, "spacing_between_outer_planes_A": 2.675}, "largest_force_eV_per_A": 0.028, "structure_from_learned_potential": {"cell_A": [[4.007, 0.0, 0.0], [-2.004, 10.411, 0.0], [0.0, 0.0, 32.549]], "symbols": ["In", "In", "Se", "Se", "In", "In", "Se", "Se", "In", "In", "Se", "Se", "Au", "Au", "Au", "Au", "Au", "Au", "Au", "Au", "Au", "Au", "Au", "Au", "Au", "Au", "Au", "Au", "Au", "Au", "Au", "Au", "Au", "Au", "Au", "Au", "Au", "Au", "Au", "Au", "Au", "Au"], "positions_A": [[0.61, 4.048, 24.207], [0.629, 4.022, 21.388], [0.636, 6.354, 25.504], [0.719, 6.345, 20.085], [2.64, 7.529, 24.239], [2.698, 7.481, 21.427], [2.609, 9.828, 25.549], [2.59, 9.82, 20.134], [0.604, 10.99, 24.271], [0.59, 10.956, 21.468], [0.611, 13.321, 25.512], [0.607, 13.233, 20.093], [1.988, 2.076, 17.516], [-0.012, 0.003, 17.524], [2.027, 6.244, 17.517], [0.008, 4.184, 17.452], [0.01, 8.321, 17.465], [0.0, 2.082, 15.428], [2.004, 0.0, 15.428], [0.0, 6.246, 15.428], [2.004, 4.164, 15.428], [2.004, 8.329, 15.428], [2.004, 2.082, 13.316], [0.0, 0.0, 13.316], [2.004, 6.246, 13.316], [0.0, 4.164, 13.316], [0.0, 8.329, 13.316], [0.0, 2.082, 11.2], [2.004, 0.0, 11.2], [0.0, 6.246, 11.2], [2.004, 4.164, 11.2], [2.004, 8.329, 11.2], [2.004, 2.082, 9.083], [0.0, 0.0, 9.083], [2.004, 6.246, 9.083], [0.0, 4.164, 9.083], [0.0, 8.329, 9.083], [0.0, 2.082, 7.0], [2.004, 0.0, 7.0], [0.0, 6.246, 7.0], [2.004, 4.164, 7.0], [2.004, 8.329, 7.0]]}, "structure_after_dft": {"cell_A": [[4.007, 0.0, 0.0], [-2.004, 10.411, 0.0], [0.0, 0.0, 32.549]], "symbols": ["In", "In", "Se", "Se", "In", "In", "Se", "Se", "In", "In", "Se", "Se", "Au", "Au", "Au", "Au", "Au", "Au", "Au", "Au", "Au", "Au", "Au", "Au", "Au", "Au", "Au", "Au", "Au", "Au", "Au", "Au", "Au", "Au", "Au", "Au", "Au", "Au", "Au", "Au", "Au", "Au"], "positions_A": [[0.625, 4.027, 24.178], [0.599, 4.031, 21.383], [0.634, 6.337, 25.459], [0.646, 6.347, 20.075], [2.64, 7.499, 24.188], [2.636, 7.495, 21.396], [2.623, 9.804, 25.48], [2.591, 9.829, 20.104], [0.618, 10.967, 24.214], [0.591, 10.969, 21.43], [0.625, 13.289, 25.466], [0.589, 13.26, 20.086], [1.977, 2.089, 17.427], [-0.026, 0.002, 17.429], [2.034, 6.247, 17.428], [0.01, 4.179, 17.388], [0.01, 8.324, 17.393], [0.0, 2.082, 15.359], [2.004, 0.0, 15.359], [0.0, 6.246, 15.359], [2.004, 4.164, 15.359], [2.004, 8.329, 15.359], [2.004, 2.082, 13.296], [0.0, 0.0, 13.296], [2.004, 6.246, 13.296], [0.0, 4.164, 13.296], [0.0, 8.329, 13.296], [0.0, 2.082, 11.228], [2.004, 0.0, 11.228], [0.0, 6.246, 11.228], [2.004, 4.164, 11.228], [2.004, 8.329, 11.228], [2.004, 2.082, 9.171], [0.0, 0.0, 9.171], [2.004, 6.246, 9.171], [0.0, 4.164, 9.171], [0.0, 8.329, 9.171], [0.0, 2.082, 7.126], [2.004, 0.0, 7.126], [0.0, 6.246, 7.126], [2.004, 4.164, 7.126], [2.004, 8.329, 7.126]]}}], "run_times": ["starting structure from the learned potential PET-MAD, 2 runs (37 to 42 atoms): 25 to 29 s each on 16 vCPUs (AMD EPYC).", "r²SCAN+rVV10 relaxation in our DFT code, 2 runs (37 to 42 atoms): 155 to 178 s each on 16 vCPUs (AMD EPYC).", "r²SCAN+rVV10 single point in our DFT code, 2 runs (37 to 42 atoms): 164 to 181 s each on 16 vCPUs (AMD EPYC, Intel Xeon).", "r²SCAN+rVV10 single points on the whole and its two parts in our DFT code, 2 runs (37 to 42 atoms): 116 to 170 s each on 16 vCPUs (Intel Xeon)."]}